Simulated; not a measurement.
{"formula": "Co21B6Sb2", "space_group": "Fm-3m", "property": "optical response and colour of a metal", "method": {"name": "r²SCAN", "program": "dft", "known_error": "In our tests on 21 metals, its reflectance near 633 nm missed the measured one by 4 percentage points in the median, but by 19 to 28 in copper, TiN and AuAl₂, and in an earlier test by 38 in VN."}, "notes": ["The spectrum is that of independent particles, without local fields or spin–orbit coupling. The free electrons' damping isn't calculated, but taken as 0.1 eV. The transitions between bands are smeared by 0.1 eV, and their lifetimes, which would smooth peaks and dips, are left out.", "A reflectance is a flat surface's at normal incidence, and the colour is that of its mirror reflection in daylight. They and ε are means over polarisations. The film is free-standing and has that mean ε, and the sunlight is AM1.5G. The sphere is far smaller than the wavelength, and a value for a range is a mean over photon energy.", "These are the figures of the magnetic order that is given, and can change much with that order. The plasma energy and colour can be far off if the moments are false.", "The lowest plasmon is taken as the first energy at which ε₁ rises through zero with an ε₂ under 2, or under 5 if that zero is sharp. The strongest peak of energy loss can lie far higher. Over 8 eV ε₁ often grazes zero, so the plasmon can be many eV wide, and another zero could have counted. Its energy hasn't been tested against measurement.", "The remaining notes are on the crystal's structure and ground state.", "r²SCAN puts the magnetic metals Cr, Fe and Co too low in energy beside many of their compounds, so one that has been made can seem unstable, most of all where that element is among its competing phases.", "r²SCAN can give a metal moments that are too large, or that the real one lacks, and can choose the wrong order."], "structure": {"cell": {"a": 10.501}, "sites": [["Co", "4a", 0, 0, 0], ["Co", "32f", 0.3837, 0.3837, 0.3837], ["Co", "48h", 0, 0.1695, 0.1695], ["B", "24e", 0.2771, 0, 0], ["Sb", "8c", 0.25, 0.25, 0.25]], "relaxed_in": "r²SCAN", "starting_structure": "a measured one from the Crystallography Open Database"}, "values": {"unscreened_plasma_energy_of_free_electrons_eV": 2.65, "lowest_plasmon_eV": 21.46, "interband_onset_eV": null, "reflectance_percent": {"450 nm": 50, "550 nm": 54, "633 nm": 56, "650 nm": 57}, "permittivity_at_633_nm": {"ε1": -1.1, "ε2": 21}, "interband_ε2": {"0.5 eV": 95, "0.75 eV": 55, "1 eV": 42, "1.25 eV": 34, "1.5 eV": 27, "2 eV": 21, "3 eV": 16, "5 eV": 6.9}, "plasmonic_quality_−ε1/ε2_at_633_nm": 0.05, "colour_CIELAB": {"L*": 79, "a*": 0, "b*": 3, "C*": 3}, "sunlight_absorbed_by_an_opaque_piece_percent": 40, "daylight_through_a_10_nm_film_percent": 22, "absorption_of_a_small_sphere_in_water_um2_per_um3": {"400 to 700 nm": 14, "700 to 1350 nm": 4.7}, "mean_interband_ε2_from_800_to_2500_nm": 47}, "ground_state": {"method": "r²SCAN", "program": "dft", "energy_above_hull_meV_per_atom": 49, "magnetic_order": "ferromagnetic"}, "notes_on_the_results": {"notes": ["The DFT code found the electrons' ground state again for the spectrum, with its own PAW datasets, at the structure that an earlier build had relaxed. The spectrum's ε₁ includes, at each photon energy, the part from the empty bands above those that are summed, and from the atoms' cores where their datasets allow that.", "The mean ε₁ first rises through zero at 2.86 eV, but with an ε₂ of 16 that is too damped to count as a plasmon. The lowest zero that is sharp, or has little loss, is the plasmon at 21.46 eV.", "The mean ε₂ of the transitions between bands is already over 1 at 0.3 eV, the lowest energy that is looked at, so no onset is given. A clear window, in which it stays under 1 just above the plasmon, is looked for only where the plasmon lies under 5 eV.", "The absorption of a small sphere of it in water has no strong, clear peak between 0.5 and 5 eV, but rises to 66 μm² per μm³ by 5 eV. The sphere's plasmon needs ε₁ near −3.5 and a small ε₂."]}, "run_times": {"this_property": ["r²SCAN single point with independent-particle optics (29 atoms, 7×7×7 k-mesh, 203 empty bands, k·p interpolation between the k-points, spin-polarised): 68 s on 16 vCPUs (Intel Xeon)."]}}